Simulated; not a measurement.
{"formula": "Cu2HgSiTe2S2", "space_group": "C2", "property": "Bader charges", "method": {"name": "r²SCAN, with Bader's analysis of the density", "program": "our DFT code", "known_error": "In our tests on over 100 crystals, our DFT code's and VASP's mean charges of an element differed by 0.01 e in the median, and by about 0.3 e at most, in perchlorates, where our DFT code's match a calculation with all the electrons."}, "notes": ["A Bader charge is not an oxidation state: in a salt it's usually smaller, and in an alloy it also counts how the atoms share the space.", "Our own script averages the atoms' charges, and gives any maximum of the density on a bond between two like atoms of a non-metal or metalloid to those atoms.", "The values leave out spin–orbit coupling.", "The remaining notes are on the crystal's structure and ground state.", "The ground state's two gaps alone don't show whether spin–orbit coupling has inverted the bands.", "r²SCAN puts Cu's and Ag's filled d levels too high, so such a compound's gap is typically 0.6 to 1.1 eV too narrow, and can close."], "values": {"mean_charges_e": {"Cu": 0.4, "Hg": 0.35, "Si": 1.71, "Te": -0.36, "S": -1.08}, "mean_basin_volumes_Å3": {"Cu": 15.4, "Hg": 26.1, "Si": 11.4, "Te": 33.7, "S": 25.4}}, "structure": {"cell": {"a": 12.314, "b": 5.816, "c": 5.8, "beta": 116.01}, "sites": [["Cu", "4c", 0.2499, 0, 0.3033], ["Hg", "2a", 0, 0.5007, 0], ["Si", "2b", 0, 0.0482, 0.5], ["Te", "4c", 0.1412, 0.7927, 0.861], ["S", "4c", 0.1261, 0.2376, 0.4032]], "relaxed_in": "r²SCAN", "starting_structure": "a calculated one from the Open Quantum Materials Database"}, "ground_state": {"method": "r²SCAN", "program": "our DFT code", "energy_above_hull_meV_per_atom": 76, "magnetic_order": "none"}, "run_times": {"this_property": ["Our DFT code, r²SCAN single point with Bader charges (8 atoms, 216 k-points): 33 s on 4 vCPUs (AMD EPYC)."]}}